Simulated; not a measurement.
{"formula": "CuAl2Se4", "space_group": "P-42m", "property": "optical response and colour of a metal", "method": {"name": "r²SCAN", "program": "dft", "known_error": "In our tests on 21 metals, its reflectance near 633 nm missed the measured one by 4 percentage points in the median, but by 19 to 28 in copper, TiN and AuAl₂, and in an earlier test by 38 in VN."}, "notes": ["The spectrum is that of independent particles, without local fields or spin–orbit coupling. The free electrons' damping isn't calculated, but taken as 0.1 eV. The transitions between bands are smeared by 0.1 eV, and their lifetimes, which would smooth peaks and dips, are left out.", "A reflectance is a flat surface's at normal incidence, and the colour is that of its mirror reflection in daylight. They and ε are means over polarisations. The film is free-standing and has that mean ε, and the sunlight is AM1.5G. The sphere is far smaller than the wavelength, and a value for a range is a mean over photon energy. The dip is the lowest clear local minimum from 390 to 750 nm, and its place is only rough.", "The lowest plasmon is taken as the first energy at which ε₁ rises through zero with an ε₂ under 2, or under 5 if that zero is sharp. The strongest peak of energy loss can lie far higher."], "values": {"unscreened_plasma_energy_of_free_electrons_eV": 2.53, "least_unscreened_plasma_energy_over_polarisations_eV": 1.22, "polarisation_of_plasmon_and_onset": "across c", "lowest_plasmon_eV": 1.44, "interband_onset_eV": null, "width_of_clear_window_above_plasmon_eV": 0.0, "reflectance_percent": {"450 nm": 16, "550 nm": 11, "633 nm": 11, "650 nm": 11}, "permittivity_at_633_nm": {"ε1": 3.4, "ε2": 1.6}, "dip_in_reflectance": {"wavelength_nm": 720, "reflectance_percent": 9}, "interband_ε2": {"0.5 eV": 7.0, "0.75 eV": 3.4, "1 eV": 1.6, "1.25 eV": 0.97, "1.5 eV": 1.9, "2 eV": 1.4, "3 eV": 0.53, "5 eV": 7.1}, "colour_CIELAB": {"L*": 40, "a*": 3, "b*": -11, "C*": 12}, "sunlight_absorbed_by_an_opaque_piece_percent": 74, "daylight_through_a_10_nm_film_percent": 89, "width_of_hyperbolic_range_eV": 0.6, "absorption_of_a_small_sphere_in_water_um2_per_um3": {"400 to 700 nm": 2.9, "700 to 1350 nm": 17}, "mean_interband_ε2_from_800_to_2500_nm": 2.4}, "structure": {"cell": {"a": 5.294, "c": 5.841}, "sites": [["Cu", "1a", 0, 0, 0], ["Al", "2f", 0.5, 0, 0.5], ["Se", "4n", 0.261, 0.261, 0.2435]], "relaxed_in": "r²SCAN", "starting_structure": "a calculated one from the Alexandria database"}, "ground_state": {"method": "r²SCAN", "program": "dft", "energy_above_hull_meV_per_atom": 43, "magnetic_order": "none"}, "notes_on_the_results": {"notes": ["The free electrons' plasma energy is 2.53 eV (3.0 across c and 1.2 along c). The plasmon is given for light polarised across c, where the crystal conducts best. With the transitions between bands, the lowest plasmon lies at 1.44 eV, where that polarisation's ε₁ rises through zero and ε₂, with the free electrons' part, is 1.4. By axis, the lowest plasmons are: 1.44 eV across c and none under 8 eV (a zero at 0.59 eV is too damped) along c.", "Up to 8 eV, the mean ε₂ of the transitions between bands has local peaks of 1.9 at 1.5 eV and 10 at 5.8 eV. For light polarised across c, the ε₂ of the transitions between bands is already over 1 at 0.3 eV, the lowest energy that is looked at, so no onset is given. But it falls under 1 higher up. Counting only energies below 5 eV, it stays there longest from 2.04 eV, and that stretch ends at 3.68 eV. It is over 1 at the plasmon, so no clear window, in which it would stay under 1, opens there.", "At 633 nm, by axis, ε is 2.4 + 1.3i across c and 5.5 + 2.0i along c. Depending on the polarisation, it reflects 8% across c and 18% along c, a contrast of 10 points.", "Between 0.5 and 5 eV, a small sphere of it in water absorbs with its most prominent peak at 1.16 eV, where its cross-section for each volume is 48 μm² per μm³ and ε is −3.3 + 1.7i for the polarisation that absorbs most. The sphere's plasmon needs ε₁ near −3.5 and a small ε₂.", "From 0.67 eV to 1.27 eV the crystal is hyperbolic: ε₁ is negative for one polarisation and positive for another, and in both larger in size than ε₂. The loss matters least at 1.08 eV, where ε is −5.0 + 2.2i across c and 5.6 + 0.40i along c. Its lower end is set by the positive ε₁, and just beyond it ε is 1.4 + 1.5i along c. Its upper end is set by the negative ε₁, and just beyond it ε is −1.5 + 1.6i across c."]}, "run_times": {"this_property": ["r²SCAN single point with independent-particle optics (7 atoms, 360 k-points, 180-point k-mesh for the optics, 92 bands, k·p interpolation between the k-points): 89 s on 4 vCPUs (Intel Xeon)."]}}